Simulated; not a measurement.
{"formula": "UO2", "space_group": "Fm-3m", "property": "the f ion's valence, multiplet and levels, and the gap that they leave", "method": {"name": "the Hubbard-I limit, starting from the crystal as relaxed in r²SCAN+U (U = 1 eV on uranium)", "program": "Elk 10.2.4; Quantum ESPRESSO 7.5 for the free ion's tabulated level and orbital", "run_in": "PBEsol", "as_run": ["Hubbard-I limit, from all-electron PBEsol without spin in Elk, with U's 5f electrons held in its core. The model omits their mixing with the bands, and their crystal field. The count is changed on every U at once, so a dilute one's levels may differ."], "by_quantity": ["effective moment of the f ion: the free ion's multiplets, at 300 K", "position of the lowest empty 4f level, valence of the f ion: Hubbard-I limit"], "in_general": "All-electron PBEsol holds the f electrons in the core. Half an electron more or fewer gives the energy to gain or lose one. The free ion's multiplets are added, scaled to the lanthanides' measured spectra and ionisation energies (NIST). Mixing, crystal field and relaxation are left out. The loss energy is within 0.4 eV of EuO's and Ce₂O₃'s measured gaps, the gain energy 1 eV under Eu₂O₃'s (arXiv:1203.6771, cond-mat/0503667). Elk gives the crystal's levels, Quantum ESPRESSO the free ion's level and orbital, and TRIQS its multiplets. Our own scripts integrate the orbital's repulsion, add these up and choose the valence.", "caveats": ["PBEsol puts the filled bands too high.", "The f level, and any gap that it sets, moves by about 0.3 eV with the size of the sphere in which the f electrons are held."]}, "notes": ["Hubbard-I limit, from all-electron PBEsol without spin in Elk, with U's 5f electrons held in its core. The model omits their mixing with the bands, and their crystal field. The count is changed on every U at once, so a dilute one's levels may differ."], "structure": {"cell": {"a": 5.486}, "sites": [["U", "4a", 0, 0, 0], ["O", "8c", 0.25, 0.25, 0.25]], "relaxed_in": "r²SCAN+U (U = 1 eV on uranium)", "starting_structure": "a measured one from the Crystallography Open Database"}, "values": {"f_ion's_valence_in_the_Hubbard-I_limit": 4, "energy_to_lift_an_f_electron_into_the_empty_bands_in_the_Hubbard-I_limit_in_eV": 4.9, "energy_to_bring_an_electron_from_the_filled_bands_into_the_f_shell_in_the_Hubbard-I_limit_in_eV": 3.1, "gap_in_the_Hubbard-I_limit_where_it_is_zero_or_a_4f_level_sets_it_in_eV": null, "PBEsol_gap_of_the_bands_other_than_f_at_the_valence_in_the_Hubbard-I_limit_in_eV": 3.6, "free_f_ion's_effective_moment_at_300_K_in_μB": 3.7}, "notes_on_the_results": {"notes": ["U is tetravalent here, with two 5f electrons. For each U, it would cost 4.9 eV to lift one into the empty bands and 3.1 eV to bring one in from the filled bands.", "With tetravalent U, the other bands have a gap of 3.6 eV, which PBEsol usually makes 1 to 2 eV too small. PBEsol puts the filled bands too high. With Eu³⁺ filling the cells of 15 hosts, the cost of gaining an electron came out 0.2 to 2 eV under the peak of its charge-transfer absorption in them (Dorenbos, J. Mater. Chem. C 11, 8129, 2023), and least so beside Ti, V or S. For a 5f shell these energies are too rough to tell what sets the crystal's gap, which may lie between its filled and empty 5f levels.", "Before rounding, the two costs add up to 8.0 eV. Of that, 3.6 eV is the bands' gap, and −0.1 eV comes from Hund's rules and spin–orbit coupling. The other 4.6 eV is mostly the screened repulsion U between evenly spread 5f electrons, and partly the Fermi level's shift as the other bands fill or empty.", "The free ion's ground multiplet is ³H4, with g = 0.82 and a saturated moment of 3.3 μB, and the next lies 638 meV higher. Its effective moment at 300 K is 3.7 μB.", "Leaving the ion in an excited multiplet gives further strong peaks, which cost up to 2.4 eV more in inverse photoemission.", "5f orbitals mix strongly with their neighbours, and the scaling to measurement is borrowed from the lanthanides, so these energies can be over 1 eV off. In many metals the 5f electrons form bands, which this limit can't describe."]}, "run_times": {"this_calculation": ["Elk, PBEsol all-electron ground state with f electrons in the core, 4 runs (3 atoms): 18 to 21 s each on 4 vCPUs, summing to 76 s."]}}